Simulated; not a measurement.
{"formula": "Sn3Te2S", "space_group": "Immm", "property": "plasma frequency and Fermi velocity", "method": {"name": "r²SCAN+rVV10", "program": "The DFT code and BoltzTraP2 26.3.1", "known_error": "In our tests on 28 metals, its plasma frequencies missed the measured ones by 13% in the median and were mostly too high, most of all in the magnets Fe and FeSn, at 1.7 and 2.6 times the measured."}, "notes": ["The remaining notes are on the crystal's structure and ground state.", "The ground state's two gaps alone don't show whether spin–orbit coupling has inverted the bands."], "caution": "Some of these results are doubtful; see the notes after them.", "values": {"plasma_frequency_eV": null, "rms_fermi_velocity_1e5_m_per_s": null, "resistivity_times_mean_free_path_1e-16_ohm_m2": null}, "structure": {"cell": {"a": 4.342, "b": 6.194, "c": 13.003}, "sites": [["Sn", "2a", 0, 0, 0], ["Sn", "4i", 0, 0, 0.3506], ["Te", "4j", 0.5, 0, 0.1737], ["S", "2d", 0.5, 0, 0.5]], "relaxed_in": "r²SCAN+rVV10", "starting_structure": "a calculated one from the Alexandria database"}, "ground_state": {"method": "r²SCAN+rVV10", "program": "dft", "energy_above_hull_meV_per_atom": 71, "magnetic_order": "none"}, "notes_on_the_results": {"notes": ["The sums over the Fermi surface are at 300 K, without spin–orbit coupling. The plasma frequency is Drude's, unscreened. All electrons are taken to have one mean free path λ, which isn't calculated. Correlations that make electrons heavier are left out. The figures below failed a check, so they are only a guide, and aren't given as values.", "The plasma frequency is 0.47 eV along b, 0.45 along c and 0.43 along a, with a root mean square of 0.45. The root-mean-square velocity is 4.28 × 10⁵ m/s. On their own k-mesh, these sums have 0.012 states per eV and atom at the Fermi level.", "The resistivity times λ is 1100 × 10⁻¹⁶ Ω m² along b, 1200 along c and 1200 along a, with a harmonic mean of 1200. A product of over 999 isn't given as a value, since it is only rough, and the k-mesh's noise can make it far too low.", "With under 0.02 states per eV and atom at the Fermi level the sums are unsure, since the k-meshes may miss or misjudge such small pockets of carriers. The valence and conduction bands overlap by next to nothing, if at all, so the number of carriers depends strongly on the temperature.", "These figures aren't settled: between the two densest k-meshes that were used, the lowest, the middle and the highest plasma frequency differ by 0.03, 0.02 and 0.03 eV, and their root mean square by 6%.", "These figures fail our check of the slopes at some points, where the interpolated ones are about 7% too shallow.", "The remaining notes are on the crystal's structure and ground state.", "The ground state's bands, in r²SCAN+rVV10, touch or overlap only slightly, and that functional can close a real gap."]}, "run_times": {"this_property": ["r²SCAN+rVV10 single point with band energies (6 atoms, 135 k-points, bands at 77 k-points): 13 s on 4 vCPUs (AMD EPYC).", "r²SCAN+rVV10 single point with band energies, 14 runs (6 atoms, 135 k-points): from 7 s (bands at 320 k-points) to 48 s (bands at 2,693 k-points) on 16 vCPUs (AMD EPYC), summing to 4.9 min.", "BoltzTraP2, band interpolation and Boltzmann transport, 4 runs (6 atoms, 2 bands): from 3 s (77 irreducible k-points) to 9 s (1,331 irreducible k-points) on 4 vCPUs (Intel Xeon), summing to 19 s.", "BoltzTraP2, band interpolation and Boltzmann transport, 2 runs (6 atoms, 2 bands): 2.4 min (4,063 irreducible k-points) and 12 min (10,774 irreducible k-points) on 32 vCPUs (AMD EPYC).", "Together these used 9.1 vCPU-hours."]}}